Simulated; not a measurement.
{"formula": "NiCu3", "space_group": "R-3m", "property": "relaxed structure and formation energy", "method": {"name": "r²SCAN", "program": "dft", "known_error": "On alloys and other crystals with few anions or none in our tests, it missed measured formation enthalpies by 0.05 eV per atom and volumes by 1.5% on average. Its competing phases and elements may have used any of our builds. Put on one zero, their energies agreed within 0.13 meV per atom in nine of ten, but about one magnetic run in fifty ended in another state."}, "notes": ["A learned potential took the relaxation's first steps, and DFT finished it. No distortion of lower symmetry was looked for, except any that an order of spins or orbitals brings, so the crystal may be unstable against one.", "The hull is built from a list of measured and predicted phases of these elements, in the same method. Most of those were relaxed by a learned potential and then loosely by DFT, which in a few left the potential's cell as it was.", "In our tests the cohesive energies of 22 transition metals missed by 0.4 eV per atom on average, and a compound carries its elements' errors in proportion.", "The states at the Fermi level are averaged over about 0.1 eV.", "The formation energy is relative to ferromagnetic fcc Ni and fcc Cu."], "caution": "Some of these results are doubtful; see the notes after them.", "values": {"formation_energy_eV_per_atom": 0.068, "energy_above_hull_meV_per_atom": 68, "cohesive_energy_eV_per_atom": 4.02, "band_gap_eV": 0.0, "states_at_fermi_level_per_eV_per_atom": 0.47, "unenhanced_sommerfeld_coefficient_mJ_per_K2_per_mol_of_atoms": 1.1, "density_g_per_cm3": 9.27, "volume_Å3_per_atom": 11.17, "magnetic_order": "none", "dimensions_of_bonding": 3, "is_polar": false, "nearest_neighbours_Å": {"Cu–Cu": 2.44, "Ni–Ni": 2.44}, "neighbours": {"Ni": "2 Ni at 2.44 Å and 12 Cu (6 at 2.44 and 6 at 2.82 Å)", "Cu": "10 Cu (6 at 2.44 and 4 at 2.82 Å) and 4 Ni (2 at 2.44 and 2 at 2.82 Å)"}, "lowest_mixture_of_other_formulas": [{"formula": "Cu", "share_of_atoms": 0.75}, {"formula": "Ni", "share_of_atoms": 0.25}], "energy_above_that_mixture_meV_per_atom": 68}, "measured": ["Measured on Cu0.75Ni0.25 (alloy, Fm-3m): band gap 0 eV (metallic, no gap)."], "structure": {"cell": {"a": 7.968, "c": 2.438}, "sites": [["Ni", "3a", 0, 0, 0], ["Cu", "9e", 0.5, 0, 0]], "relaxed_in": "r²SCAN", "before_relaxation": {"source": "a calculated one from the Alexandria database", "space_group": "R-3m", "cell": {"a": 8.079, "c": 2.474}, "sites": [["Ni", "3a", 0, 0, 0], ["Cu", "9e", 0.5, 0, 0]]}}, "notes_on_the_results": {"notes": ["In a separate calculation of its elastic constants at 0 K, a strain lowered the structure's energy, so it came out mechanically unstable. These values are for it undistorted.", "Another structure of this formula, one built by analogy with a form of PdCu₃, in space group P4/mmm, lies 42 meV per atom below the crystal. That structure has a formation energy of 0.025 eV per atom and 11.1 Å³ per atom, and is listed with 28 atoms in its primitive cell. On its own mesh of k-points, that structure's gap is zero in r²SCAN.", "No lower state came from starting with parallel or opposed spins."]}, "run_times": {"relaxation_and_ground_state": ["The learned potential PET-OMat, first guess at the structure, which DFT may not use (4 atoms): 10 s on 4 vCPUs (AMD EPYC).", "r²SCAN single point, 5 runs: from 8 s (4 atoms, 1,024 k-points, light settings) to 16 s (8 atoms, 8×8×8 k-mesh, spin-polarised, light settings) on 4 vCPUs (AMD EPYC), summing to 60 s.", "r²SCAN single point, 2 runs (8 atoms, 512 k-points, spin-polarised, light settings): 10 to 12 s each on 16 vCPUs (AMD EPYC).", "r²SCAN relaxation (4 atoms, 1,024 k-points, 6 steps): 14 s on 4 vCPUs (AMD EPYC).", "r²SCAN relaxation (4 atoms, 5,488 k-points, 6 steps): 18 s on 16 vCPUs (AMD EPYC).", "r²SCAN single point (4 atoms, 1,024 k-points, spin-polarised, light settings): 15 s on 4 vCPUs (AMD EPYC).", "r²SCAN single point with band energies (4 atoms, 1,024 k-points, bands at 568 k-points): 13 s on 4 vCPUs (AMD EPYC).", "Together these used 18 vCPU-minutes."]}}